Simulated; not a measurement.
{"property": "XPS core-level shifts at a defect", "host": "bulk hexagonal BN", "formula": "BN", "space_group": "P6_3/mmc", "defect": "Al on a site of B next to Si on a site of B", "symbol": "Al_B–Si_B(+1)", "charge": 1, "series": ["Core-level shifts of Si in bulk hexagonal BN", "Core-level shifts of Al in bulk hexagonal BN", "Core-level shifts of the host's atoms around a guest on a site of B next to Si on a site of B in bulk hexagonal BN"], "method": "Every value is calculated by DFT, and not measured, in the plane-wave PAW program VASP 6.6.1. The cell has 168 sites, on the measured lattice (Wyckoff, Crystal Structures, volume 1, 1963), with one mean-value k-point, a cutoff of 410 eV and the PAW files Al_GW, B_GW, N and Si_GW. The start is the lowest state of this charge in an earlier search of many sites, shapes and spins, in r²SCAN and HSE06. Its relaxation is in the meta-GGA r²SCAN, as a closed shell. That state's bonds, charges and core levels are used to choose at most three atoms, within 5.5 Å of the defect. On that structure, r²SCAN, the screened hybrid HSE06 and the GGA PBEsol give each one's binding energy as the difference of two total energies (ΔSCF), without and with a whole core hole. Its electron leaves the cell, the valence electrons relax, and the atoms and the other core electrons are held. The hole has no spin, and there is no spin–orbit coupling. Such an energy holds a constant of the PAW file, so only its shift is given, from a reference in the same supercell. Our own code aligns each cell with the perfect one by its far atoms' core levels, and takes out the potential of a charged defect's images, as Kumagai and Oba's point charges (Phys. Rev. B 89, 195205) in the crystal's calculated static permittivity. Bader charges are from critic2, with the smooth valence density summed in the whole density's basins, so they can differ from all-electron ones. The warm-ups start from neutral atoms' density, which in a charged cell draws a harmless warning from VASP's mixer (BRMIX).", "definitions": "A positive shift is to a higher binding energy. It's that between two peaks of one sample, with one Fermi level, in the limit of few defects. A defect that moves the Fermi level also moves all the peaks together, which isn't counted. A charged defect's own potential is counted, with no screening by free carriers or by a nearby defect of the other sign. The initial-state part is from the Kohn–Sham core level in the ground state, and the screening part is the rest, which is negative where the electrons screen the hole better than at the reference. The final state is the one that an SCF with a closed shell reached, and there are no satellites, widths or intensities. Few atoms lie beside a dilute defect, so a shift doesn't show that its peak could be seen. A small v is a vacancy.", "lab_check": "This method missed its lab check, whose mark was a mean miss of 25%. On 36 shifts of a host's atom with one or two known bonds changed, r²SCAN's mean miss was 0.63 eV, or 56% of the measured shifts' mean size (59% in HSE06 and 52% in PBEsol). Of the 34 that were measured at 0.3 eV or more, it gave 33 the right sign and 1 almost no shift, but it gave the smaller shift of Si–H in silicon the wrong sign. All are lines of O, C, Si, Ge or As, so no metal's line was checked, and none was measured at a lone defect in a bulk crystal. They are of the same bond at a surface, at an interface or in a film, where its strain, screening and charge differ. Our shift was too large in 13 of the 14 where our defect was charged (mostly O–H), and too small in 15 of the 22 where it was neutral. On 6 shifts between two forms of a guest, mostly in heavily doped or implanted samples, r²SCAN's mean miss was 2.55 eV (89%), with every sign right. Most of that miss is from two shifts in SiO₂ between forms of opposite charge, which it made about 2.5 times too large.", "known_error": "In our tests in r²SCAN, a cell about twice as large moved 35 shifts at 16 charged defects by a mean 0.02 eV (1.5% of their mean size) and at most 0.08, and 12 shifts at 6 neutral ones by a mean 0.04 eV (6%) and at most 0.15, at a deep defect in silicon. A cutoff of 600 eV with harder PAW files for the light elements moved 20 shifts by a mean 0.01 eV (0.7%). Like atoms' core levels in the perfect cells differ by up to 0.04 eV, and mostly by under 0.01, so a shift of under 0.1 eV means little. Searching 61 defects again, with three times the random moves, found a lower state at 7 of their 183 stable charges (4%).", "notes": ["In our tests on a few gas molecules, the frozen core of this PAW file for Si made Si 2p shifts about 10% larger than all-electron ΔSCF's in PySCF with bonds to F or Cl, and about 20% with bonds to O.", "In our tests on a few gas molecules, the frozen core of this PAW file for Al put two Al 2p shifts a mean 0.15 eV (12%) off all-electron ΔSCF's in PySCF."], "lines": [{"line": "Si 2p", "atom": "Si1", "which": "the defect's own Si", "neighbours_in_r²SCAN": "4 N at 1.63 to 1.98 Å", "Bader_charge_in_r²SCAN_e": 3.05, "against": "the line of Si_B(+1) in the same crystal", "shift_eV": {"r²SCAN": -0.37, "HSE06": -0.37, "PBEsol": -0.35}, "agreement_between_methods": "The three methods agree on the sign. They span 0.02 eV, or 6% of their mean size.", "parts_in_r²SCAN_eV": {"initial_state": -0.36, "screening": -0.01}, "alignment_and_images_included_in_r²SCAN_eV": 0.06, "reference_sites_in_r²SCAN": [{"neighbours": "4 N at 1.66 to 1.96 Å", "Bader_charge_e": 3.06}]}, {"line": "Al 2p", "atom": "Al2", "which": "the defect's own Al", "neighbours_in_r²SCAN": "4 N at 1.75 to 2.09 Å", "Bader_charge_in_r²SCAN_e": 2.4, "against": "the line of Al_B(0) in the same crystal", "shift_eV": {"r²SCAN": 1.04, "HSE06": 1.05, "PBEsol": 1.02}, "agreement_between_methods": "The three methods agree on the sign. They span 0.03 eV, or 3% of their mean size.", "parts_in_r²SCAN_eV": {"initial_state": 1.06, "screening": -0.02}, "alignment_and_images_included_in_r²SCAN_eV": 0.77, "reference_sites_in_r²SCAN": [{"neighbours": "4 N at 1.75 to 2.09 Å", "Bader_charge_e": 2.4}]}, {"line": "N 1s", "atom": "N3", "which": "the N whose bonds the defect changes most, or one of several such, which is on or near a site of its own, 1.6 Å from the nearest part of the defect", "neighbours_in_r²SCAN": "1 B at 1.41 Å, 1 Si at 1.63 Å and 1 Al at 1.77 Å", "Bader_charge_in_r²SCAN_e": -2.28, "against": "the line of N in the perfect crystal", "shift_eV": {"r²SCAN": -0.36, "HSE06": -0.36, "PBEsol": -0.33}, "agreement_between_methods": "The three methods agree on the sign. They span 0.03 eV, or 9% of their mean size.", "parts_in_r²SCAN_eV": {"initial_state": -0.3, "screening": -0.06}, "alignment_and_images_included_in_r²SCAN_eV": 0.86, "reference_sites_in_r²SCAN": [{"neighbours": "3 B at 1.45 Å", "Bader_charge_e": -2.22}]}], "structure_in_r²SCAN": {"shape": "One Si lies 0.75 Å from a 3-fold site of B, with 4 N at 1.63 to 1.98 Å. One Al lies 0.81 Å from a 3-fold site of B, with 4 N at 1.75 to 2.09 Å. Those two atoms are 2.91 Å apart.", "largest_force_eV_per_Å": 0.02, "triplet_above_the_closed_shell_at_this_structure_and_k_point_eV": 4.67, "nearest_and_most_shifted_atoms": {"columns": "atom, x, y and z (Å from the defect's middle), Bader charge (e), and initial-state shift (eV; Al 2p, B 1s, N 1s and Si 2p) from its own site in the perfect crystal, or for one of the defect's own atoms from its reference", "rows": ["Si1 -0.617 1.061 -0.778 +3.05 -0.36", "Al2 0.617 -1.061 0.778 +2.40 +1.06", "N3 0.758 0.412 -0.190 -2.28 -0.30", "N4 -0.631 2.670 -0.346 -2.26 +0.60", "N5 -1.998 0.261 -0.272 -2.26 +0.75", "N6 2.067 -1.915 0.317 -2.24 -0.68", "N7 -0.798 -1.896 0.157 -2.25 -0.42", "N8 -0.629 1.066 -2.758 -2.28 +2.61", "N9 0.621 -1.090 2.872 -2.30 +2.08", "B10 0.661 3.303 -0.156 +2.22 +0.82", "B11 -1.904 3.295 -0.147 +2.22 +0.77", "B12 -3.194 1.051 -0.140 +2.22 +0.86", "B13 1.975 1.117 -0.101 +2.23 +0.54", "B14 1.939 -3.300 0.093 +2.22 +0.24", "B15 -0.678 -3.305 0.057 +2.22 +0.36", "B16 3.215 -1.129 0.077 +2.22 +0.26", "B17 0.663 0.320 -3.097 +2.21 +1.59", "B18 0.622 0.383 3.133 +2.21 +1.38", "B19 -1.917 0.323 -3.116 +2.21 +1.64", "B20 -0.628 2.555 -3.117 +2.21 +1.66", "B21 -0.659 -1.834 3.136 +2.21 +1.36", "B22 1.904 -1.834 3.135 +2.22 +1.40"]}, "references": {"Al_B(0)": "One Al lies 0.96 Å from a 3-fold site of B, with 4 N at 1.75 to 2.09 Å.", "Si_B(+1)": "One Si lies 0.85 Å from a 3-fold site of B, with 4 N at 1.66 to 1.96 Å."}, "primitive_cell_Å": ["2.5040 0.0000 0.0000", "-1.2520 2.1685 0.0000", "0.0000 0.0000 6.6610"], "supercell_matrix": [[-2, 3, -1], [-2, 3, 1], [5, 3, -1]], "nearest_image_Å": 12.8}, "run_times": ["r²SCAN relaxation in VASP, with core levels and a triplet's single point, 3 runs (168 atoms): 327 to 542 s each on 16 vCPUs (AMD EPYC, Intel Xeon).", "r²SCAN relaxation of the perfect cell in VASP, with core levels (168 atoms): 107 s on 16 vCPUs (AMD EPYC).", "r²SCAN single point in VASP, and its Bader charges in critic2, 4 runs (168 atoms): 126 to 213 s each on 16 vCPUs (AMD EPYC, Intel Xeon).", "r²SCAN single points without a core hole and with each, in VASP, from a semilocal warm-up, 4 runs (168 atoms): 156 to 498 s each on 16 vCPUs (AMD EPYC).", "HSE06 single point without a core hole, in VASP, from a semilocal warm-up, 4 runs (168 atoms): 444 to 569 s each on 16 vCPUs (AMD EPYC, Intel Xeon).", "HSE06 single point with a core hole, in VASP, from a semilocal warm-up, 6 runs (168 atoms): 377 to 638 s each on 16 vCPUs (AMD EPYC, Intel Xeon).", "PBEsol single points without a core hole and with each, in VASP, from a semilocal warm-up, 4 runs (168 atoms): 113 to 261 s each on 16 vCPUs (AMD EPYC, Intel Xeon).", "PBEsol single point without a core hole, in VASP, from a semilocal warm-up (168 atoms): 57 s on 16 vCPUs (AMD EPYC)."]}